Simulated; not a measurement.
{"formula": "YMg2Pd2", "space_group": "I4/mmm", "property": "orbital make-up of the electronic states", "method": {"name": "r²SCAN, with Löwdin's projections of the states", "program": "our DFT code", "known_error": "In our tests on 61 crystals, our DFT code and VASP agreed within 0.05 eV on a centre and 1 point on a share nine times in ten, but another choice of orbitals often changes a share by 10 to 60% of itself, and typically moves a centre by 0.1 eV, or by 0.3 for an early metal's d and 0.7 for a metal's p."}, "notes": ["Our DFT code projects the states on free atoms' orbitals, made orthogonal by Löwdin's method, and our own script averages over energy, so counts and shares are approximate.", "A shell's centre is the mean energy of the middle 80% of its filled states, over all its element's atoms, and its marks are the means around their 10% and 90% points. Its count includes its share of the bonds, so a formally empty shell has one too.", "Energies are from the Fermi level, and states are counted down to −12 eV, or −17 for Y 4d. A shell may have gaps between its marks, so its centre is a mean and needn't be a level. Weight in a distant band can pull a mark far out, and the centre too.", "Densities of states are of both spins, and are converged to about 5%, except beside narrow peaks and in dips. Those at the Fermi level are averaged over about 0.1 eV, so beside a steep edge they take in its tail.", "The d shell of Y is wide enough to take in part of the neighbours' states, so its weight in the filled states and at the Fermi level can be too high."], "caution": "Some of these results are doubtful; see the notes after them.", "values": {"filled_shells": {"Y 4d": {"electrons_per_atom": 1.9, "centre_eV": -2.29, "lower_mark_eV": -4.3, "upper_mark_eV": -0.3}, "Pd 4d": {"electrons_per_atom": 9.5, "centre_eV": -3.3, "lower_mark_eV": -4.2, "upper_mark_eV": -2.4}}, "states_at_the_fermi_level_per_eV_per_atom": 0.45, "mean_states_per_eV_per_atom_in_ranges_from_the_fermi_level": {"−1.5 to 0 eV": 0.36, "−0.3 to 0 eV": 0.44, "0 to 0.3 eV": 0.51, "0 to 1.5 eV": 0.58}, "shares_at_the_fermi_level_percent": {"Y 4d": 35, "Pd 4d": 11, "the rest": 54}, "states_at_the_fermi_level_per_eV_per_atom_of_its_element": {"Y 4d": 0.79, "Pd 4d": 0.12}}, "structure": {"cell": {"a": 4.033, "c": 12.354}, "sites": [["Y", "2a", 0, 0, 0], ["Mg", "4d", 0, 0.5, 0.25], ["Pd", "4e", 0, 0, 0.3929]], "relaxed_in": "r²SCAN", "starting_structure": "a calculated one from the Alexandria database"}, "ground_state": {"method": "r²SCAN", "program": "our DFT code", "energy_above_hull_meV_per_atom": 73, "magnetic_order": "none"}, "notes_on_the_results": {"notes": ["Within 1.5 eV of the Fermi level the density of states, per eV and atom and averaged over about 0.1 eV, is highest (0.69) at the upper end of that range. Within 1.5 eV of the Fermi level it is lowest (0.23) at −1.45 eV.", "The rest of the states lies in shells that aren't named, such as most elements' outer s, or in no orbital, as between the atoms. At the Fermi level it is so large that the named shells are a poor description. Most metals' empty p shells aren't projected on, so their neighbours' counts and shares take in part of that weight."]}, "run_times": {"this_property": ["Our DFT code, r²SCAN single point with density of states (5 atoms, 9×9×9 k-mesh, 17×17×17 k-mesh for the density of states): 48 s on 4 vCPUs (Intel Xeon)."]}}